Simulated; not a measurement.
{"formula": "Sc6Te2Se", "space_group": "C2/m", "property": "surface energy and work function", "of": {"face": "(0 0 1)", "terminations": ["Te, with Sc at 0.31 Å beneath it as cut", "Sc, with Se at 0.56 Å beneath it as cut"]}, "method": {"name": "r²SCAN on a slab", "program": "dft", "known_error": "In our r²SCAN tests, work functions were 0.2 eV too low on average and up to 0.7 (37 faces of 16 crystals), and five elements' mean surface energies within 21% of measurement; compounds' are untested."}, "notes": ["The surface stress is rough: in our test on one face of a metal, it went from 0.8 to 1.9 N/m with the mesh and the thickness.", "The cut breaks 13.5 Sc–Sc (3.53 to 3.65 Å), 13.5 Sc–Te (2.96 to 3.07 Å) and 4.5 Sc–Se (2.68 Å) bonds per nm², for the two new faces together.", "The slab's two sides differ, so its energy and stress are their means, and any pair of numbers is in the order of the terminations.", "The slab is bare and stoichiometric. A learned potential (PET-OMat) chose its cut and starting positions, from which r²SCAN relaxed it, with its middle held. A reconstruction may have been missed, and no other thickness was tried.", "The values leave out spin–orbit coupling."], "values": {"mean_surface_energy_J_per_m2": 0.86, "work_function_eV": [3.33, 3.24], "mean_tensile_surface_stress_averaged_over_directions_N_per_m": 1.1, "outer_atoms_move_out_from_slab_middle_A": [{"Te": 0.03}, {"Sc": -0.42}]}, "structure": {"cell": {"a": 11.52, "b": 3.858, "c": 9.245, "beta": 93.31}, "sites": [["Sc", "4i", 0.0482, 0, 0.2867], ["Sc", "4i", 0.3565, 0, 0.0603], ["Sc", "4i", 0.3627, 0, 0.4556], ["Te", "4i", 0.2533, 0, 0.747], ["Se", "2a", 0, 0, 0]], "relaxed_in": "r²SCAN", "starting_structure": "a calculated one from the Alexandria database", "slab": {"atoms": 18, "thickness_A": 18.5, "surface_cell": {"a": 3.86, "b": 6.07, "gamma": 108.5}}}, "ground_state": {"method": "r²SCAN", "program": "dft", "energy_above_hull_meV_per_atom": 28, "magnetic_order": "none"}, "run_times": {"this_property": ["The learned potential PET-OMat, first guess at the structure, which DFT may not use (9 atoms): 11 s on 4 vCPUs (Intel Xeon).", "The learned potential PET-OMat, screening and relaxations of candidate slabs, 3 runs (at most 112 atoms): from 34 s (1 face) to 3.9 min (16 faces) on 16 vCPUs (AMD EPYC), summing to 5.1 min.", "r²SCAN relaxation in a fixed cell, 2 runs (cell with vacuum): 5 s (36 atoms, 20 k-points, 6 steps) and 6 s (18 atoms, 60 k-points, 7 steps) on one H100 GPU.", "r²SCAN relaxation in a fixed cell (54 atoms, 16 k-points, cell with vacuum, 6 steps): 3.5 min on 16 vCPUs (Intel Xeon).", "r²SCAN single point, 4 runs: from 72 s (9 atoms, 1,008 k-points) to 3.6 min (36 atoms, 42 k-points, cell with vacuum) on 4 vCPUs, summing to 9.6 min.", "r²SCAN single point, 2 runs: 64 s (9 atoms, 1,020 k-points) and 2.6 min (54 atoms, 30 k-points, cell with vacuum) on 16 vCPUs (Intel Xeon).", "Together these used 3.9 vCPU-hours and 11 s of an H100.", "These runs were for 3 cuts of its faces together."]}}